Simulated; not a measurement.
{"formula": "C20H44Li2N4", "space_group": "P-1", "property": "electric field gradients and quadrupole couplings", "method": {"name": "r²SCAN+rVV10", "program": "dft", "known_error": "In our tests on 74 crystals, 83 quadrupole couplings of various elements lay typically 10% from the measured ones, and within 25% four times in five, though small ones can be far off."}, "notes": ["The gradients are for atoms at rest. Vzz is the tensor's principal value of largest size. A coupling is the size of eQVzz/h, for the isotope's tabulated quadrupole moment Q (Stone, IAEA, INDC(NDS)-0833, 2021). A site's number counts its element's sites in the structure's order.", "Our tests had no ²H, and no ¹⁴N in a molecule. Where water or a CH₃, NH₃ or NH₄ group turns, a measured coupling is an average, and can be far smaller.", "The remaining notes are on the crystal's structure and ground state.", "The gap in r²SCAN+rVV10 is typically 20 to 30% too narrow, by our tests."], "caution": "Some of these results are doubtful; see the notes after them.", "structure": {"cell": {"a": 7.674, "b": 8.805, "c": 9.04, "alpha": 108.26, "beta": 111.68, "gamma": 91.66}, "sites": [["Li", "2i", 0.0519, 0.3752, 0.0087], ["C", "2i", 0.0004, 0.4388, 0.6948], ["C", "2i", 0.043, 0.2803, 0.5921], ["C", "2i", 0.0923, 0.0109, 0.9886], ["C", "2i", 0.1399, 0.8369, 0.5296], ["C", "2i", 0.1853, 0.5558, 0.8068], ["C", "2i", 0.2572, 0.2382, 0.2498], ["C", "2i", 0.2627, 0.8544, 0.4348], ["C", "2i", 0.2862, 0.6871, 0.3296], ["C", "2i", 0.3513, 0.191, 0.0186], ["C", "2i", 0.4223, 0.709, 0.2486], ["N", "2i", 0.1058, 0.5856, 0.2078], ["N", "2i", 0.1878, 0.1803, 0.0639], ["H", "2i", 0.0647, 0.9706, 0.8536], ["H", "2i", 0.0854, 0.5089, 0.4011], ["H", "2i", 0.1257, 0.3059, 0.5241], ["H", "2i", 0.1324, 0.2267, 0.6822], ["H", "2i", 0.1105, 0.9549, 0.5938], ["H", "2i", 0.1389, 0.2401, 0.2889], ["H", "2i", 0.1625, 0.6755, 0.8745], ["H", "2i", 0.1884, 0.9346, 0.0448], ["H", "2i", 0.1958, 0.9189, 0.3473], ["H", "2i", 0.2186, 0.7887, 0.6291], ["H", "2i", 0.2614, 0.5736, 0.7309], ["H", "2i", 0.2784, 0.5091, 0.9014], ["H", "2i", 0.3062, 0.1407, 0.8811], ["H", "2i", 0.3332, 0.362, 0.3018], ["H", "2i", 0.3532, 0.1608, 0.3032], ["H", "2i", 0.359, 0.6293, 0.425], ["H", "2i", 0.3651, 0.7728, 0.1592], ["H", "2i", 0.4018, 0.9268, 0.5244], ["H", "2i", 0.4165, 0.3176, 0.0637], ["H", "2i", 0.4494, 0.5925, 0.1792], ["H", "2i", 0.4605, 0.1249, 0.077], ["H", "2i", 0.4412, 0.2201, 0.6548]], "relaxed_in": "r²SCAN+rVV10", "starting_structure": "a measured one from the Crystallography Open Database"}, "values": {"sites": {"Li": {"Vzz_1e21_V_per_m2": 0.51, "asymmetry": 0.51, "isotope": "7Li", "quadrupole_coupling_size_MHz": 0.489, "highest_NQR_line_MHz": 0.255}, "C1": {"Vzz_1e21_V_per_m2": 0.76, "asymmetry": 0.45}, "C2": {"Vzz_1e21_V_per_m2": 0.35, "asymmetry": 0.95}, "C3": {"Vzz_1e21_V_per_m2": 2.18, "asymmetry": 0.37}, "C4": {"Vzz_1e21_V_per_m2": 0.17, "asymmetry": 0.85}, "C5": {"Vzz_1e21_V_per_m2": 0.33, "asymmetry": 0.75}, "C6": {"Vzz_1e21_V_per_m2": 2.6, "asymmetry": 0.14}, "C7": {"Vzz_1e21_V_per_m2": 0.39, "asymmetry": 0.77}, "C8": {"Vzz_1e21_V_per_m2": 0.76, "asymmetry": 0.25}, "C9": {"Vzz_1e21_V_per_m2": 2.43, "asymmetry": 0.16}, "C10": {"Vzz_1e21_V_per_m2": -0.193, "asymmetry": 0.98}, "N1": {"Vzz_1e21_V_per_m2": -8.61, "asymmetry": 0.83, "Vzz_axis": "at 88° to its shortest bond (to C)", "isotope": "14N", "quadrupole_coupling_size_MHz": 4.26, "highest_NQR_line_MHz": 4.08}, "N2": {"Vzz_1e21_V_per_m2": -10.3, "asymmetry": 0.03, "Vzz_axis": "at 70° to its shortest bond (to C)", "isotope": "14N", "quadrupole_coupling_size_MHz": 5.08, "highest_NQR_line_MHz": 3.85}, "H1": {"Vzz_1e21_V_per_m2": 2.69, "asymmetry": 0.07, "isotope": "2H", "quadrupole_coupling_size_MHz": 0.186, "highest_NQR_line_MHz": 0.143}, "H2": {"Vzz_1e21_V_per_m2": 2.44, "asymmetry": 0.01, "isotope": "2H", "quadrupole_coupling_size_MHz": 0.168, "highest_NQR_line_MHz": 0.127}, "H3": {"Vzz_1e21_V_per_m2": 2.77, "asymmetry": 0.02, "isotope": "2H", "quadrupole_coupling_size_MHz": 0.191, "highest_NQR_line_MHz": 0.144}, "H4": {"Vzz_1e21_V_per_m2": 2.76, "asymmetry": 0.02, "isotope": "2H", "quadrupole_coupling_size_MHz": 0.191, "highest_NQR_line_MHz": 0.144}, "H5": {"Vzz_1e21_V_per_m2": 2.76, "asymmetry": 0.01, "isotope": "2H", "quadrupole_coupling_size_MHz": 0.191, "highest_NQR_line_MHz": 0.144}, "H6": {"Vzz_1e21_V_per_m2": 2.8, "asymmetry": 0.07, "isotope": "2H", "quadrupole_coupling_size_MHz": 0.194, "highest_NQR_line_MHz": 0.149}, "H7": {"Vzz_1e21_V_per_m2": 2.81, "asymmetry": 0.02, "isotope": "2H", "quadrupole_coupling_size_MHz": 0.194, "highest_NQR_line_MHz": 0.146}, "H8": {"Vzz_1e21_V_per_m2": 2.55, "asymmetry": 0.06, "isotope": "2H", "quadrupole_coupling_size_MHz": 0.177, "highest_NQR_line_MHz": 0.135}, "H9": {"Vzz_1e21_V_per_m2": 2.72, "asymmetry": 0.02, "isotope": "2H", "quadrupole_coupling_size_MHz": 0.188, "highest_NQR_line_MHz": 0.142}, "H10": {"Vzz_1e21_V_per_m2": 2.71, "asymmetry": 0.01, "isotope": "2H", "quadrupole_coupling_size_MHz": 0.187, "highest_NQR_line_MHz": 0.141}, "H11": {"Vzz_1e21_V_per_m2": 2.79, "asymmetry": 0.02, "isotope": "2H", "quadrupole_coupling_size_MHz": 0.193, "highest_NQR_line_MHz": 0.146}, "H12": {"Vzz_1e21_V_per_m2": 2.81, "asymmetry": 0.02, "isotope": "2H", "quadrupole_coupling_size_MHz": 0.194, "highest_NQR_line_MHz": 0.146}, "H13": {"Vzz_1e21_V_per_m2": 2.76, "asymmetry": 0.06, "isotope": "2H", "quadrupole_coupling_size_MHz": 0.191, "highest_NQR_line_MHz": 0.146}, "H14": {"Vzz_1e21_V_per_m2": 2.75, "asymmetry": 0.08, "isotope": "2H", "quadrupole_coupling_size_MHz": 0.19, "highest_NQR_line_MHz": 0.146}, "H15": {"Vzz_1e21_V_per_m2": 2.61, "asymmetry": 0.07, "isotope": "2H", "quadrupole_coupling_size_MHz": 0.181, "highest_NQR_line_MHz": 0.139}, "H16": {"Vzz_1e21_V_per_m2": 2.4, "asymmetry": 0.02, "isotope": "2H", "quadrupole_coupling_size_MHz": 0.166, "highest_NQR_line_MHz": 0.125}, "H17": {"Vzz_1e21_V_per_m2": 2.83, "asymmetry": 0.02, "isotope": "2H", "quadrupole_coupling_size_MHz": 0.195, "highest_NQR_line_MHz": 0.147}, "H18": {"Vzz_1e21_V_per_m2": 2.75, "asymmetry": 0.01, "isotope": "2H", "quadrupole_coupling_size_MHz": 0.19, "highest_NQR_line_MHz": 0.143}, "H19": {"Vzz_1e21_V_per_m2": 2.76, "asymmetry": 0.06, "isotope": "2H", "quadrupole_coupling_size_MHz": 0.191, "highest_NQR_line_MHz": 0.146}, "H20": {"Vzz_1e21_V_per_m2": 2.85, "asymmetry": 0.01, "isotope": "2H", "quadrupole_coupling_size_MHz": 0.197, "highest_NQR_line_MHz": 0.149}, "H21": {"Vzz_1e21_V_per_m2": 2.61, "asymmetry": 0.06, "isotope": "2H", "quadrupole_coupling_size_MHz": 0.18, "highest_NQR_line_MHz": 0.138}, "H22": {"Vzz_1e21_V_per_m2": 2.8, "asymmetry": 0.02, "isotope": "2H", "quadrupole_coupling_size_MHz": 0.194, "highest_NQR_line_MHz": 0.146}}}, "ground_state": {"method": "r²SCAN+rVV10", "program": "dft", "energy_above_hull_meV_per_atom": 102, "magnetic_order": "none"}, "notes_on_the_results": {"notes": ["By Löwdin's projections, N1's p orbital along the axis of Vzz holds 1.74 electrons, and the two across it 1.27 each on average; N2's p orbital along the axis of Vzz holds 1.67 electrons, and the two across it 1.14 each on average. These counts move charge from anions to cations, so they compare only between sites with like neighbours, and to about 0.03 electron. In our tests such counts followed large changes of a gradient, but not always those of about 10%.", "Where the asymmetry is near 1, Vzz's sign and axis say little.", "The remaining notes are on the crystal's structure and ground state.", "Its volume ends 6% smaller than in the measured structure from which it began. The calculation leaves out thermal and zero-point expansion."]}, "run_times": {"this_property": ["r²SCAN+rVV10 single point with electric field gradients (70 atoms, 80 k-points): 19 s on 16 vCPUs (AMD EPYC).", "r²SCAN+rVV10 single point (70 atoms, 80 k-points): 39 s on 16 vCPUs (AMD EPYC).", "Together these used 15 vCPU-minutes."]}}